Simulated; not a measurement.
{"material": "A free film of monoclinic (P2₁/c) ZrO2 with (111) faces, 5 layers of cations thick, in a 2×1 cell, at its crystal's own lattice, bare", "series": ["A free film of monoclinic (P2₁/c) ZrO2 with (111) faces, 5 layers of cations thick, at its crystal's own lattice, bare. What changes is the cell, in which a larger one allows more reconstructions.", "A free film of a compound in the phase monoclinic (P2₁/c) with (111) faces, 5 layers of cations thick, in a 2×1 cell, at its crystal's own lattice, bare. What changes is the compound."], "method": "Plane-wave PAW DFT in VASP 6.6.1, with static nuclei and a 600 eV cutoff, on a neutral periodic film of Zr40O80 with 14 Å of vacuum and a dipole correction. It was cut from the crystal's r²SCAN+rVV10 structure (indexed on a cell of 5.130, 5.234 and 5.291 Å at 90.0°, 99.1° and 90.0°), with a face of 14.657 × 7.442 Å at 115.0°. Energies are on a 1×1 k-mesh that is shifted off Γ. Levels are on a 1×2 one with Γ, which can miss a band's edge, and so are HSE06's energies, as differences from r²SCAN+rVV10's. One-shot HSE06 is HSE06's energy and levels on r²SCAN+rVV10's orbitals, without self-consistency. There is no vibrational energy, substrate or electrode. The learned potential PET-MAD, with an electrostatic term of ours, relaxed 442 arrangements of a face on 1 cut between the layers of cations, with the inside held, and then 14 whole films. With its steps, r²SCAN+rVV10 relaxed 1 structure. No larger cell was searched, and no other phase unless the film fell into it. Every atom was free, with no symmetry. The other functionals' values are single points on that structure and on its crystal's. By our own marks, a film keeps its phase if at most a twentieth of its middle layers' bonds break, as few are new, and as vectors they lie within 0.42 Å of the crystal's on average. A bond that moves by over 1.2 Å counts as broken.", "known_errors": ["r²SCAN+rVV10's bare surface energies, as means over Wulff shapes, against 17 measured on oxides, nearly all by calorimetry on powders: 28% off on average (our mark is 25%), and 7 are too large in size; the changes between them are 79% off (mark 50%), and 37 of 49 go the right way. This missed our marks. The measurements disagree too: monoclinic ZrO2 has 3.45 J/m² by its heat of solution (Radha et al., 2009), and 1.93 by that of adsorbing water (Drazin and Castro, 2015).", "r²SCAN+rVV10's shifts of the outer atoms, against 18 from diffraction on TiO2, Al2O3, MgO and ZnO: 64% off on average (our mark is 40%), and 12 are too large in size; 16 of 18 have the right sign. This missed our marks.", "The crystals' ionisation energies in HSE06, one-shot or self-consistent, against 9 from photoemission on oxides and GaN: 7% off on average (our mark is 10%), and 3 are too large in size; the changes between them are 71% off (mark 50%), and 24 of 27 go the right way. This missed our marks.", "A search with twice the effort, from another seed, found a lower form, by over 0.02 J/m², in 0 of 40 bare films that keep their phase. The largest gain was 0.00 J/m², or 0% of their mean surface energy.", "The records give the forms so found, but a film with no such start may have missed as much.", "In PBEsol, Quantum ESPRESSO's energies for each area differ from VASP's by 1.1% on average, in 82 of our bare films.", "On average over the 319 of our bare ZrO2 films that had both, one-shot HSE06 differs from self-consistent HSE06 by 0.2% in the energy for each area, +0.05 eV (+0.6%) in the ionisation energy and +0.12 eV (+2.4%) in the gap."], "thickness_at_the_crystal's_density_nm": 1.42, "r²SCAN+rVV10_phase": "Of the 112 bonds that its middle has as cut, it has broken 0, and it has made 0 new. As vectors they lie 0.06 Å from the crystal's. The coordination there is 6.7. So it keeps its phase.", "energies": {"about": "The film's energy over that of its crystal, for the area of its two faces, so it's their mean.", "surface_energy_J_per_m2": {"r²SCAN+rVV10": 1.563, "r²SCAN": 1.34, "PBEsol": 1.282, "LDA": 1.518, "one-shot HSE06": 1.241, "spread_as_percent_of_the_main_value": 21}, "the_compound's_usual_phase": "monoclinic (P2₁/c)", "the_film's_energy_over_that_phase's_crystal_meV_per_cation": {"r²SCAN+rVV10": 482.1, "r²SCAN": 413.2, "PBEsol": 395.4, "LDA": 468.2, "one-shot HSE06": 382.9}}, "r²SCAN+rVV10_stress": {"about": "The film's stress beyond its crystal's, as the mean of its two faces. It's positive where a face would shrink, and x is along the cell's first axis.", "surface_stress_N_per_m": {"xx": 4.4, "yy": 1.8, "xy": -1.38}}, "levels_eV": {"the_top's_vacuum_over_the_bottom's": {"r²SCAN+rVV10": 0.0, "r²SCAN": 0.0, "PBEsol": 0.0, "LDA": 0.0}, "about_the_edges": "Against the vacuum beside each face. The film's own edges are its last filled and first empty levels, wherever in the film they lie. The crystal's edges are those of the bulk, placed by the mean potential at the middle layers' cations, so they leave out surface states and confinement.", "the_film's_own_edges": {"r²SCAN+rVV10": {"top": {"ionisation_energy": 7.11, "electron_affinity": 2.88}, "bottom": {"ionisation_energy": 7.11, "electron_affinity": 2.88}, "gap": 4.23}, "one-shot HSE06": {"top": {"ionisation_energy": 7.86, "electron_affinity": 2.43}, "bottom": {"ionisation_energy": 7.86, "electron_affinity": 2.43}, "gap": 5.42}}, "the_crystal's_edges": {"r²SCAN+rVV10": {"top": {"ionisation_energy": 7.21, "electron_affinity": 3.06}, "bottom": {"ionisation_energy": 7.21, "electron_affinity": 3.06}, "gap": 4.15}, "one-shot HSE06": {"top": {"ionisation_energy": 7.93, "electron_affinity": 2.62}, "bottom": {"ionisation_energy": 7.93, "electron_affinity": 2.62}, "gap": 5.31}}}, "r²SCAN+rVV10_structure": {"about": "Coordinations are Hoppe's effective ones, with their weighted bond lengths. An anion's charge is Bader's, with its hydrogens'. A face's anions are those down to 1.2 Å under its outer layer of cations.", "space_group_within_0.05_A": "P-1", "its_cut_leaves_two_like_faces": true, "the_crystal": {"coordination": 6.7, "bond_A": 2.143, "bader_charge_e": 2.67, "anions": ["8 O on 3 cations at 2.10 Å, -1.31 e", "8 O on 4 cations at 2.21 Å, -1.36 e"]}, "layers_of_cations_from_the_top": {"coordination": [5.5, 6.7, 6.7, 6.7, 5.5], "bond_A": [2.115, 2.139, 2.14, 2.139, 2.115], "bader_charge_e": [2.63, 2.67, 2.67, 2.67, 2.63]}, "spacings_between_them_A": [2.832, 2.847, 2.846, 2.832], "their_changes_from_the_crystal's_percent": [-0.2, 0.3, 0.3, -0.2], "each_face's_anions_and_any_foreign_ones_inside": {"top": ["4 O on 2 cations at 2.01 Å, -1.26 e", "8 O on 3 cations at 2.16 Å, -1.34 e", "4 O on 4 cations at 2.22 Å, -1.35 e"], "bottom": ["4 O on 2 cations at 2.01 Å, -1.26 e", "8 O on 3 cations at 2.16 Å, -1.34 e", "4 O on 4 cations at 2.22 Å, -1.35 e"]}, "cell_A": [[14.657, 0.0, 0.0], [-3.15, 6.743, 0.0], [0.0, 0.0, 27.6]], "fractional_positions": {"O": "0.6670 0.2446 0.7456; 0.1670 0.2446 0.7456; 0.4885 0.3448 0.7361; 0.9885 0.3448 0.7361; 0.7647 0.9666 0.7335; 0.2647 0.9666 0.7335; 0.4784 0.8431 0.7269; 0.9784 0.8431 0.7269; 0.5907 0.6695 0.6873; 0.0907 0.6695 0.6873; 0.2915 0.5405 0.6859; 0.7915 0.5405 0.6859; 0.5599 0.1623 0.6687; 0.0599 0.1623 0.6687; 0.8771 0.2622 0.6638; 0.3771 0.2622 0.6638; 0.8552 0.9088 0.6443; 0.3552 0.9088 0.6443; 0.6742 0.0046 0.6370; 0.1742 0.0046 0.6370; 0.4483 0.6395 0.6289; 0.9483 0.6395 0.6289; 0.6518 0.4957 0.6222; 0.1518 0.4957 0.6222; 0.7676 0.3299 0.5838; 0.2676 0.3299 0.5838; 0.9699 0.1807 0.5769; 0.4699 0.1807 0.5769; 0.7429 0.8221 0.5698; 0.2429 0.8221 0.5698; 0.5673 0.9209 0.5606; 0.0673 0.9209 0.5606; 0.0310 0.5606 0.5430; 0.5310 0.5606 0.5430; 0.8563 0.6646 0.5347; 0.3563 0.6646 0.5347; 0.6299 0.3095 0.5242; 0.1299 0.3095 0.5242; 0.8313 0.1586 0.5186; 0.3313 0.1586 0.5186; 0.4501 0.9888 0.4814; 0.9501 0.9888 0.4814; 0.6514 0.8378 0.4758; 0.1514 0.8378 0.4758; 0.4250 0.4827 0.4652; 0.9250 0.4827 0.4652; 0.2503 0.5868 0.4570; 0.7503 0.5868 0.4570; 0.7141 0.2264 0.4393; 0.2141 0.2264 0.4393; 0.5383 0.3252 0.4301; 0.0383 0.3252 0.4301; 0.8114 0.9666 0.4230; 0.3114 0.9666 0.4230; 0.0137 0.8174 0.4161; 0.5137 0.8174 0.4161; 0.6293 0.6516 0.3777; 0.1293 0.6516 0.3777; 0.3329 0.5078 0.3710; 0.8329 0.5078 0.3710; 0.6071 0.1427 0.3629; 0.1071 0.1427 0.3629; 0.9259 0.2383 0.3557; 0.4259 0.2384 0.3557; 0.9041 0.8851 0.3361; 0.4041 0.8851 0.3361; 0.2214 0.9849 0.3313; 0.7214 0.9849 0.3313; 0.4897 0.6068 0.3141; 0.9897 0.6068 0.3141; 0.1905 0.4779 0.3127; 0.6905 0.4779 0.3127; 0.3028 0.3042 0.2731; 0.8028 0.3042 0.2731; 0.5165 0.1808 0.2665; 0.0165 0.1808 0.2665; 0.2927 0.8025 0.2638; 0.7927 0.8025 0.2638; 0.1142 0.9028 0.2544; 0.6142 0.9028 0.2544", "Zr": "0.6352 0.9920 0.7114; 0.1352 0.9920 0.7114; 0.4028 0.0509 0.7094; 0.9028 0.0509 0.7094; 0.1359 0.4279 0.7023; 0.6359 0.4279 0.7023; 0.4322 0.5382 0.6998; 0.9322 0.5382 0.6998; 0.8106 0.6423 0.6106; 0.3106 0.6423 0.6106; 0.0943 0.7122 0.6063; 0.5943 0.7122 0.6063; 0.8270 0.1174 0.5999; 0.3270 0.1174 0.5999; 0.1067 0.1828 0.5957; 0.6067 0.1828 0.5957; 0.4920 0.3032 0.5050; 0.9920 0.3032 0.5050; 0.7742 0.3752 0.5029; 0.2742 0.3752 0.5029; 0.5071 0.7721 0.4970; 0.0071 0.7721 0.4970; 0.7893 0.8442 0.4950; 0.2893 0.8442 0.4950; 0.1747 0.9646 0.4043; 0.6747 0.9646 0.4043; 0.4542 0.0298 0.4000; 0.9542 0.0298 0.4000; 0.1869 0.4353 0.3937; 0.6869 0.4353 0.3937; 0.4705 0.5049 0.3894; 0.9705 0.5049 0.3894; 0.8489 0.6091 0.3001; 0.3489 0.6091 0.3001; 0.1452 0.7194 0.2976; 0.6452 0.7194 0.2976; 0.3783 0.0963 0.2906; 0.8783 0.0963 0.2906; 0.1460 0.1555 0.2886; 0.6460 0.1555 0.2886"}}, "run_times": ["a crystal's r²SCAN+rVV10 relaxation in VASP, with steps from PET-MAD (12 atoms): 274 s on 16 vCPUs (AMD EPYC).", "a search of the faces with the learned potential PET-MAD, 4 runs (60 to 120 atoms): 219 to 747 s each on 16 vCPUs (AMD EPYC, Intel Xeon).", "a film's r²SCAN+rVV10 relaxation in VASP, with steps from PET-MAD (60 atoms): 709 s on 16 vCPUs (AMD EPYC).", "a film's r²SCAN+rVV10 relaxation in VASP, with steps from PET-MAD (120 atoms): 1,167 s on 32 vCPUs (AMD EPYC).", "relaxations with the learned potential PET-MAD (60 atoms): 36 s on 8 vCPUs (AMD EPYC).", "a film's single points in VASP, in r²SCAN+rVV10, r²SCAN, PBEsol and the LDA, with Bader's charges by critic2 (120 atoms): 3,273 s on 32 vCPUs (AMD EPYC).", "a film's one-shot HSE06 single point in VASP, after one in r²SCAN+rVV10 (120 atoms): 3,600 s on 32 vCPUs (AMD EPYC).", "a crystal's single points in VASP, in r²SCAN+rVV10, r²SCAN, PBEsol and the LDA, with Bader's charges by critic2 (24 atoms): 454 s on 8 vCPUs (AMD EPYC).", "a crystal's one-shot HSE06 single point in VASP, after one in r²SCAN+rVV10 (24 atoms): 262 s on 16 vCPUs (AMD EPYC).", "a crystal's single points in VASP, in r²SCAN+rVV10, r²SCAN, PBEsol and the LDA, with Bader's charges by critic2 (12 atoms): 179 s on 16 vCPUs (AMD EPYC).", "a crystal's one-shot HSE06 single point in VASP, after one in r²SCAN+rVV10 (12 atoms): 197 s on 8 vCPUs (AMD EPYC)."]}